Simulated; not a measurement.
{"formula": "MgSiO3", "space_group": "C2/c", "property": "point defect", "of": {"defect": "Si on Mg's site", "site": ["Mg", "4e", 0, 0.0976, 0.25]}, "method": {"name": "HSE06 supercell at one k-point, with the atoms held where r²SCAN left them after a search in PBEsol, and corrected for its size", "program": "VASP 6.6.1, with our DFT code for the band gap and the permittivities, and pydefect 0.10.1 for the correction", "known_error": "This sort of defect wasn't checked systematically, but donors' levels deeper than 0.1 eV were 0.3 eV from measured ones on average, and anion vacancies' 0.5 eV."}, "notes": ["Charges from +2 to 0 were calculated, in a supercell of 80 atoms whose images lie 10.1 Å apart. There, at one mean-value k-point, away from Γ, VASP relaxed twelve defect structures with PBEsol, and then, with r²SCAN, the best at each charge that the defect held. A relaxation stops, often at its first step in the second functional, once it is predicted to gain under 4 meV more in the first or 8 meV in the second, and that gain is counted. One that runs out of steps may have up to 50 meV left. The size correction (after Kumagai and Oba) uses a static permittivity of 6.0 to 7.0 by axis. Of two sites it is on the one that is lowest at a charge of +2, by 0.42 eV in PBEsol. Its other charges were started only there, and on another site its levels may differ.", "Only the nearest neighbours are listed, so longer bonds may be left out.", "The remaining notes are on the crystal's structure and ground state.", "The gap in r²SCAN is typically 20 to 30% too narrow, by our tests."], "caution": "Some of these results are doubtful; see the notes after them.", "structure": {"cell": {"a": 10.064, "b": 8.719, "c": 5.309, "beta": 112.5}, "sites": [["Mg", "4e", 0, 0.0976, 0.25], ["Mg", "4e", 0, 0.7378, 0.25], ["Si", "8f", 0.2081, 0.4097, 0.2039], ["O", "8f", 0.1183, 0.0931, 0.6647], ["O", "8f", 0.1222, 0.2521, 0.1579], ["O", "8f", 0.1513, 0.4709, 0.8827]], "relaxed_in": "r²SCAN", "starting_structure": "a calculated one from the Materials Project"}, "values": {"host_band_gap_eV": 6.58, "stable_charges": [2, 0], "further_charges_may_be_stable": true, "transition_levels": [{"charges": "+2/0", "above_valence_band_eV": 4.53, "below_conduction_band_eV": 2.06}]}, "ground_state": {"method": "r²SCAN", "program": "our DFT code", "energy_above_hull_meV_per_atom": 7, "magnetic_order": "none"}, "notes_on_the_results": {"notes": ["VASP then ran HSE06 on three of the defect's structures and on the perfect cell, with the atoms held. Those are the states that were stable in r²SCAN or might become so, and the hybrid hasn't tested any other charge. The valence-band top is the perfect cell's highest level, moved by r²SCAN's step from its k-point to the true top, and the gap of 6.6 eV is HSE06's by our DFT code.", "As the Fermi level rises through the gap, the defect's charge goes from +2 to 0. (+2/0) lies 4.53 eV above the valence-band top and 2.06 eV below the conduction-band bottom. It takes more than one electron at once, but there the charge +1 lies 0.03 eV higher, so near that a negative U isn't shown. No negative state was found to be stable in the gap.", "Counting from the valence-band top, the study from r²SCAN's energies, in the same gap, has (+2/+1) at 4.52 eV; (+1/0) at 4.64 eV.", "At a charge of +2, it has 6 O at 1.78 to 1.93 Å, where Mg had 6 O at 2.01 to 2.19 Å. At a charge of 0, it has 3 O at 1.80 to 2.05 Å, where Mg had 6 O at 2.01 to 2.19 Å (of which 3 O are now 2.29 to 2.86 Å away).", "No run was made at a negative charge, since the search stops where PBEsol shows no level of the defect's own for more electrons, so such a state isn't ruled out.", "HSE06 often makes so wide a gap too narrow, by a few tenths of an eV or, in the widest, by over 2 eV, so levels may lie further from one edge or both than is given, and one just inside the true gap may be missed.", "The remaining notes are on the crystal's structure and ground state.", "The crystal lies 7 meV per atom above another structure of this formula, a measured one (COD 1548551) in space group P2_1/c."]}, "run_times": {"this_property": ["Our DFT code, r²SCAN single point (20 atoms, 45 k-points): 10 s on 4 vCPUs (AMD EPYC 7R43).", "Our DFT code, HSE06 single point with band energies (20 atoms, 30 k-points, bands at 1 k-point): 41 s on 16 vCPUs (AMD EPYC).", "Our DFT code, r²SCAN single point with band energies (20 atoms, 100 k-points, bands at 4 k-points): 12 s on 4 vCPUs (AMD EPYC).", "Our DFT code, r²SCAN DFPT Γ-point phonons, permittivity and Born charges with their ground state (20 atoms, 45 k-points, further k-points of its own for the field's response): 2.0 min on 4 vCPUs (Intel Xeon Platinum 8488C).", "pydefect, finite-size charge corrections, 11 runs: 2 to 3 s each on 4 vCPUs, summing to 30 s.", "Its runs, timed or not, include those on the perfect crystal, and the semilocal search for the defect's structures."]}}